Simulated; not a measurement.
{"formula": "Cu2CdGeTe2Se2", "space_group": "C2", "property": "effective masses", "method": {"name": "r²SCAN+rVV10 without spin–orbit coupling or phonons, as the bare bands' conductivity masses, averaged over each edge's carriers at 300 K", "program": "The DFT code and BoltzTraP2 26.3.1"}, "notes": ["A carrier's mass is the harmonic mean over directions.", "The distance to the next band is the least at one k-point, among the states within 0.1 eV of the edge.", "A density-of-states mass gives the effective density of states at 300 K, and can lie under the conductivity mass where a band isn't parabolic.", "Spin–orbit coupling on its heavy atoms can change the masses markedly.", "The remaining notes are on the crystal's structure and ground state.", "The ground state's two gaps alone don't show whether spin–orbit coupling has inverted the bands.", "r²SCAN+rVV10 puts Cu's and Ag's filled d levels too high, so such a compound's gap is typically 0.6 to 1.1 eV too narrow, and can close."], "caution": "Some of these results are doubtful; see the notes after them.", "structure": {"cell": {"a": 12.835, "b": 5.953, "c": 5.943, "beta": 116.65}, "sites": [["Cu", "4c", 0.2498, 0, 0.2764], ["Cd", "2a", 0, 0.4912, 0], ["Ge", "2b", 0, 0.0285, 0.5], ["Te", "4c", 0.1401, 0.7749, 0.8708], ["Se", "4c", 0.1336, 0.2421, 0.3976]], "relaxed_in": "r²SCAN+rVV10", "starting_structure": "a calculated one from the Open Quantum Materials Database"}, "values": {"electron_mass_mₑ": 0.064, "electron_masses_by_direction_mₑ": {"normal to the bc plane": 0.054, "along b": 0.071, "along c": 0.071}, "electron_density_of_states_mass_mₑ": 0.053, "effective_density_of_conduction_states_at_300_K_per_cm3": 3.1e+17, "conduction_bottom_at": "Γ", "distance_to_the_next_conduction_band_eV": 1.49, "hole_mass_mₑ": 0.47, "hole_masses_by_direction_mₑ": {"at 21° from the normal to the ab plane": 0.26, "along b": 0.53, "at 21° from a": 1.6}, "hole_density_of_states_mass_mₑ": 0.69, "effective_density_of_valence_states_at_300_K_per_cm3": 1.4e+19, "valence_top_at": "Γ", "distance_to_the_next_valence_band_eV": 0.03}, "ground_state": {"method": "r²SCAN+rVV10", "program": "dft", "energy_above_hull_meV_per_atom": 21, "magnetic_order": "none"}, "notes_on_the_results": {"notes": ["The gap of these bands, 0.18 eV, is well under HSE06's with spin–orbit coupling, 0.66, so a light band's mass is probably too light."], "on_the_method": {"known_error": "These bands' gap is far from HSE06's, which our tests don't cover, and a light band's mass can then be off by a factor of two or more."}}, "run_times": {"this_property": ["r²SCAN+rVV10 single point with band energies, 5 runs (8 atoms, 135 k-points): from 12 s (bands at 72 k-points) to 24 s (bands at 320 k-points) on 16 vCPUs, summing to 1.7 min.", "r²SCAN+rVV10 single point with band energies (8 atoms, 135 k-points, bands at 14 k-points): 17 s on 4 vCPUs (AMD EPYC).", "BoltzTraP2, band interpolation and Boltzmann transport (8 atoms, 4 bands, 606 irreducible k-points): 25 s on 4 vCPUs (AMD EPYC).", "Together these used 30 vCPU-minutes."]}}